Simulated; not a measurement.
{"step": "Rh(Me-amd)(CO)2* → Rh(CH3NC(CH3)NCH2)(CO)2* + H*", "covered_by": "CO*, 12 in the cell, or 7.6 a nm²", "abbreviations": {"Me-amd": "N,N'-dimethylacetamidinate, C4H9N2"}, "face": "Rh(111)", "about": "Part of a network of reactions for the thermal atomic layer deposition of Rh on itself. The slab was cut from the crystal at rev-vdW-DF2's lattice (a = 3.811 Å), and is 6.6 Å thick, with its lowest 50% of atoms held. In rev-vdW-DF2's tests of this slab with Cl, CO and an adatom, a finer k-mesh than the energies' moved an energy of adsorption by up to 0.01 eV (0.6%), a wider cell (where the site was the same) by 0.04 eV (2.1%), and more held layers by 0.06 eV (3.0%), where the percentages are of those energies' mean size. The clean slab has no moment in rev-vdW-DF2, but r²SCAN+rVV10 has a magnetic state that is 3 meV an atom lower, which isn't used.", "method": "Plane-wave PAW DFT in our DFT code. rev-vdW-DF2 made the structures and vibrations, from starts that learned potentials proposed, and r²SCAN+rVV10, optB88-vdW and RPBE are single points on those structures. optB88-vdW is close kin to rev-vdW-DF2, so their agreement shows little. RPBE has no dispersion, so it binds large fragments too weakly, to the slab and to each other. A star marks what is adsorbed. Energies are electronic, with no zero-point energy unless they say so. PET-MAD ran with D3 dispersion. The slab is Rh100, with its lowest 50 atoms held, in a cell of 1.57 nm² by 25 Å, with a dipole correction. Its k-mesh is 2×2 shifted for structures and 3×3 for energies, which are extrapolated from a Gaussian smearing of 0.2 eV. Each energy had a search for lower electronic states. rev-vdW-DF2's also tested for a magnet, and the other methods have spin only where it found one. In a bond or a structure the slab's atoms are marked (s) and the layer's (l), and z is from the slab's highest atom under the layer alone. Atoms count as bonded within 1.22 times the sum of their covalent radii plus 0.1 Å, and hollows of different stacking aren't told apart. Wavenumbers are with the slab held still, so by the reduced mass the stretch of a bond to one of its atoms is too low, by up to about half where that atom is much the lighter. The layer is held still too, so the stretch of a heavy atom's bond to one of its light atoms can be several times too low. The layer's copies are spectators, and whatever the equation names is added to them. Every structure has that same count, which stay whole on the slab but are arranged anew, and its energy is taken against the layer alone, as its own search arranged it, which needn't be the lowest way. What is added can squeeze the spectators into the rest of a small cell, which can cost more than on a wide face at this coverage. Only a metal atom that is added, bare or in a complex, may bond to spectators, and not if one of its ligands is their like. Any other bond to one counts as another species, and so as another step. Whether such a layer would form, or last at a process's temperature, isn't tested here. Each reactant and product is at its lowest found, in a cell of its own with the whole layer. But Rh(Me-amd)(CO)2* was sought by landing the free molecule, so a lower form may lie behind a barrier. A path may pass through such a form, and the values still count from the given one.", "the_layer_alone_in_rev-vdW-DF2": {"copies_by_their_bonds": {"C to 3 Rh": 9, "C to 1 Rh": 3}}, "search": "The learned potential PET-MAD began 18 scans and 40 guesses with the bonds half made, tried tops in 96 further arrangements of the spectators, and refined the lowest. DFT tried 3 of its lowest paths, and a lower one may exist. Moves between sites, of the spectators too, are taken to be faster than the step.", "known_errors": ["Against 15 barriers of small molecules on Ru, Rh, Ir and NiAl, derived from measurements (three are those of functionals that match molecular beams, one of them RPBE), the mean absolute error was 0.41 eV (46% of the mean size) in rev-vdW-DF2, 0.50 (55%) in r²SCAN+rVV10, 0.35 (39%) in optB88-vdW and 0.16 (18%) in RPBE. On average rev-vdW-DF2 put the 7 from the gas 0.56 eV (77%) too low, the 5 splittings on the surface 0.29 eV (31%) too low and the 3 recombinations 0.28 eV (22%) too high. In rev-vdW-DF2, 29 differences between them of over 0.2 eV (0.87 on average) were 58% off, and 86% had the right sign. So rev-vdW-DF2 missed our pass mark (0.2 eV and 25%, with differences under 50% off and 85% right in sign). RPBE met it. Trends between faces are barely tested. No measured case had a halogen, a precursor or a large ligand, or was on Mo or a silicide.", "In all 26 whole reactions that were checked against tabulated enthalpies (of metal halides, carbonyls and RuO₄), all four methods put the way from the gaseous precursor to the film too far uphill, by a mean 1.6 to 1.9 eV a molecule (47% to 57% of the mean size). Their spread doesn't show this error, and how it's shared among the steps is unknown.", "That check is of clean faces. Among spectators only two values were checked, water's binding among O on Ru and CO's barrier to burning among O on Rh (with 0.44 of a layer, against the measured 0.5), and the mean absolute error was 0.18 eV (20% of the mean size) in rev-vdW-DF2, 0.33 (37%) in r²SCAN+rVV10, 0.18 (21%) in optB88-vdW and 0.27 (30%) in RPBE. These are too few for a pass.", "A lower arrangement may exist. A fragment that is no step's reactant has seldom had such a start.", "Of 161 random states and tops on covered faces, a search twice as long from another seed found one lower by over 0.1 eV for 29 (18%), by 1.12 eV at most, and only a higher one for 25. It found one for 1 of the 2 that had none.", "In 14 random cases with no spin in the narrower cells, VASP's r²SCAN+rVV10 gave the saddles' heights over their two ends within 0.008 eV of this program's on average (1.0% of their mean size), and 0.04 eV at worst."], "outcome": "The top is a saddle that was converged on DFT's forces, with a negative curvature along its mode. DFT relaxations from its two sides gave the structures before and after it. Those could stop at 0.05 eV/Å, so either may be a shelf and no true minimum.", "top_above_the_reactants_eV": {"covered": {"rev-vdW-DF2": 0.45, "r²SCAN+rVV10": 0.7, "optB88-vdW": 0.39, "RPBE": -0.22, "range": "0.92 eV, 209% of their mean size (0.31 eV without RPBE)"}, "clean": {"rev-vdW-DF2": 0.7, "r²SCAN+rVV10": 0.82, "optB88-vdW": 0.71, "RPBE": 0.42}}, "top_above_the_free_molecule_eV": {"covered": {"rev-vdW-DF2": -2.18, "r²SCAN+rVV10": -2.82, "optB88-vdW": -2.21, "RPBE": 1.25, "range": "4.07 eV, 192% of their mean size (0.64 eV without RPBE)", "signs": "differ, but only by RPBE's"}, "clean": {"rev-vdW-DF2": -2.86, "r²SCAN+rVV10": -3.4, "optB88-vdW": -2.8, "RPBE": -0.56}}, "rise_of_the_top_from_the_clean_face_eV": {"rev-vdW-DF2": 0.68, "r²SCAN+rVV10": 0.59, "optB88-vdW": 0.6, "RPBE": 1.8, "range": "1.21 eV, 132% of their mean size (0.09 eV without RPBE)", "signs": "agree"}, "rates": {"about": "By transition-state theory, at kT/h over the highest in free energy of the top and the two sides, with no tunnelling, diffusion or count of equivalent paths. Where two fragments meet, a constant is per site, and is to be multiplied by both coverages. The adsorbate's atoms vibrate harmonically on a rigid slab, with imaginary modes and those under 50 cm⁻¹ raised to that, which understates the entropy of what is loosely bound. They leave out the layer's own vibrations and the entropy of its arrangements. The products apart have no energy here, so no rise to them is counted.", "°C": [200, 300, 400], "forward": {"rev-vdW-DF2_zero_point_change_to_the_top_eV": -0.21, "rev-vdW-DF2_prefactor_over_the_top_at_300_°C_per_s": "3.1e+14", "log10_rate_constant_per_s": {"rev-vdW-DF2": [11.8, 12.4, 12.8], "r²SCAN+rVV10": [9.1, 10.2, 10.9], "optB88-vdW": [12.4, 12.9, 13.1], "RPBE": [13.0, 13.1, 13.1], "range": [3.9, 2.9, 2.2], "range_without_RPBE": [3.3, 2.7, 2.2]}}, "from_the_gas": {"about": "Of an ideal gas that is trapped at every collision, and then either leaves or takes this step, on 15 sites a nm². It assumes a free way to where the path begins, which may be a ready hole in the layer, so the real chance may be orders of magnitude lower.", "collisions_per_site_and_s_at_10_Pa": [5200.0, 4700.0, 4300.0], "log10_chance_per_collision_if_the_way_in_is_free": {"rev-vdW-DF2": [0.0, 0.0, 0.0], "r²SCAN+rVV10": [0.0, 0.0, 0.0], "optB88-vdW": [0.0, 0.0, 0.0], "RPBE": [-25.9, -22.9, -20.8], "range": [25.9, 22.9, 20.8], "range_without_RPBE": [0.0, 0.0, 0.0]}}}, "in_rev-vdW-DF2": {"apart": {"Rh(Me-amd)(CO)2*": "Rh to 3 Rh; N to 1 Rh (×2); C to 3 Rh; C to 1 Rh"}, "along_the_path": {"before": {"eV_against_the_top_on_the_structures_mesh": -0.47, "parting_C13–H16_Å": 1.1, "bonded": "Rh to 3 Rh; C to 1 Rh (×2)"}, "top": {"eV_against_the_top_on_the_structures_mesh": 0.0, "parting_C13–H16_Å": 1.61, "bonded": "Rh to 3 Rh; H to 2 Rh; C to 1 Rh (×2)"}, "after": {"eV_against_the_top_on_the_structures_mesh": -0.24, "parting_C13–H16_Å": 2.7, "bonded": "Rh to 3 Rh; H to 3 Rh; C to 1 Rh (×2)"}}, "at_the_top": {"bonds_to_the_slab_Å": {"Rh1–Rh(s)": [2.55, 2.7, 2.76], "H16–Rh(s)": [1.75, 1.97], "C17–Rh(s)": [1.97], "C19–Rh(s)": [1.93]}, "own_bonds_Å": {"Rh1–N6": 2.12, "C2–N6": 1.45, "N6–C7": 1.31, "C7–C8": 1.48, "Rh1–N12": 2.05, "C7–N12": 1.38, "N12–C13": 1.34, "Rh1–C17": 2.06, "C17–O18": 1.17, "Rh1–C19": 2.06, "C19–O20": 1.17}, "bader_charge_e": 0.33, "bader_charges_e": {"Rh1": 0.59, "C2": 0.33, "N6": -1.09, "C7": 1.0, "C8": 0.01, "N12": -1.14, "C13": 0.48, "C17": 0.85, "O18": -1.04, "C19": 0.85, "O20": -1.06}, "work_function_eV": {"the_layer_alone": 6.87, "with_it": 5.79}, "wavenumbers_cm-1": "747i 72 74 78 85 95 109 112 127 135 143 173 206 207 226 236 256 293 315 350 361 379 406 428 442 462 525 534 572 589 751 793 930 1003 1003 1065 1085 1127 1160 1276 1296 1360 1382 1401 1409 1424 1436 1450 1475 1578 1842 1865 2939 2949 2985 2999 3011 3073 3089 3131", "to_the_nearest_spectators_Å": ["H15–O(l) 2.19", "H4–O(l) 2.19", "H14–O(l) 2.44"], "structure_Å": "Rh1 0.00 0.00 2.08; C2 -1.89 -1.87 4.14; H3 -1.75 -1.61 5.20; H4 -2.75 -1.31 3.76; H5 -2.09 -2.95 4.06; N6 -0.70 -1.51 3.39; C7 0.47 -2.09 3.53; C8 0.81 -3.32 4.28; H9 -0.08 -3.82 4.66; H10 1.35 -4.03 3.62; H11 1.49 -3.08 5.11; N12 1.38 -1.29 2.88; C13 2.67 -1.55 2.64; H14 3.13 -2.44 3.09; H15 3.33 -0.68 2.53; H16 2.90 -2.22 1.20; C17 -1.71 1.16 2.08; O18 -2.35 1.49 3.00; C19 1.40 1.50 1.92; O20 1.93 1.98 2.85; Rh(s) -0.19 -1.14 -0.19; Rh(s) -1.53 1.20 0.12; Rh(s) 1.21 1.25 0.01; Rh(s) 2.51 -1.12 -0.12; Rh(s) 3.81 -3.43 -0.07; O(l) 5.09 0.63 2.54; O(l) -4.33 -0.54 2.47; O(l) 3.65 -4.76 2.57"}}, "notes": ["Where a top lies below the reactants or the products, the barrier is only the rise to the higher of those.", "In RPBE the reactant lies above the free molecule at this structure, so barriers and rates from that state mean little there."], "doubts": ["The barrier to getting through the layer from the gas has no estimate here, and may be what limits this step."], "notes_on_the_results": {"doubts": ["Rh(Me-amd)(CO)2* on the clean face has a ligand that touches its Rh only by another atom than the usual C, which is 2.60 Å away."]}, "run_times": ["a search for a fragment's layers with the learned potential PET-MAD (162 atoms): 3,281 s on 16 vCPUs (AMD EPYC).", "anneals by molecular dynamics, and relaxations with a learned potential, and not DFT (124 atoms): 139 s on one shared H100.", "relaxations with a learned potential, and not DFT (124 atoms): 2 s on one shared H100.", "rev-vdW-DF2 relaxation of a slab in our DFT code, 4 runs (124 atoms): 182 to 451 s each on 16 vCPUs (AMD EPYC, Intel Xeon).", "rev-vdW-DF2 single point on a slab in our DFT code, with a search for lower electronic states, 3 runs (124 to 144 atoms): 210 to 2,922 s each on 16 vCPUs (Intel Xeon).", "a search for a fragment's poses with the learned potential PET-MAD (120 atoms): 2,304 s on 16 vCPUs (AMD EPYC).", "a search for a step's saddles with the learned potential PET-MAD, 2 runs (120 to 144 atoms): 1,268 to 2,022 s each on 16 vCPUs (AMD EPYC).", "a search for a fragment's poses among spectators with the learned potential PET-MAD (144 atoms): 1,912 s on 16 vCPUs (Intel Xeon).", "rev-vdW-DF2 search for a saddle and its ends in our DFT code, with the learned potential PET-MAD choosing the steps (144 atoms): 2,304 s on 16 vCPUs (AMD EPYC).", "r²SCAN+rVV10 single point on a slab in our DFT code, with a search for lower electronic states, 2 runs (124 to 144 atoms): 574 to 827 s each on 16 vCPUs (AMD EPYC, Intel Xeon).", "optB88-vdW single point on a slab in our DFT code, with a search for lower electronic states, 2 runs (124 to 144 atoms): 133 to 226 s each on 16 vCPUs (AMD EPYC).", "RPBE single point on a slab in our DFT code, with a search for lower electronic states, 2 runs (124 to 144 atoms): 93 to 98 s each on 16 vCPUs (AMD EPYC).", "rev-vdW-DF2 force constants of an adsorbate by finite differences in our DFT code, 4 runs (144 atoms): 1,103 to 3,559 s each on 16 vCPUs (AMD EPYC, Intel Xeon)."]}